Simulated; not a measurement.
{"formula": "CaAg4Au8", "space_group": "I4/mmm", "property": "electric field gradients and quadrupole couplings", "method": {"name": "r²SCAN", "program": "dft", "known_error": "These runs use's own PAW data, which differ from the ground state's."}, "notes": ["The gradients are for atoms at rest. Vzz is the tensor's principal value of largest size. A coupling is the size of eQVzz/h, for the isotope's tabulated quadrupole moment Q (Stone, IAEA, INDC(NDS)-0833, 2021). A site's number counts its element's sites in the structure's order.", "Spin–orbit coupling is left out, which can move the gradients at and beside Au. In our tests it moved some heavy elements' by next to nothing, and Bi's in Bi₂Se₃ by over half."], "caution": "Some of these results are doubtful; see the notes after them.", "values": {"sites": {"Ca": {"Vzz_1e21_V_per_m2": 0.39, "asymmetry": 0.0, "isotope": "43Ca", "quadrupole_coupling_size_MHz": 0.384, "highest_NQR_line_MHz": 0.082}, "Ag": {"Vzz_1e21_V_per_m2": 6.15, "asymmetry": 0.75}, "Au1": {"Vzz_1e21_V_per_m2": 9.13, "asymmetry": 0.97, "Vzz_axis": "at right angles to c (towards a neighbouring Au)", "isotope": "197Au", "quadrupole_coupling_size_MHz": 121, "highest_NQR_line_MHz": 69.1}, "Au2": {"Vzz_1e21_V_per_m2": -17.0, "asymmetry": 0.11, "Vzz_axis": "at right angles to c", "isotope": "197Au", "quadrupole_coupling_size_MHz": 225, "highest_NQR_line_MHz": 113}}}, "structure": {"cell": {"a": 9.396, "c": 5.6}, "sites": [["Ca", "2a", 0, 0, 0], ["Ag", "8f", 0.25, 0.25, 0.25], ["Au", "8i", 0.3453, 0, 0], ["Au", "8j", 0.2842, 0.5, 0]], "relaxed_in": "r²SCAN", "starting_structure": "a calculated one from the Alexandria database"}, "ground_state": {"method": "r²SCAN", "program": "dft", "energy_above_hull_meV_per_atom": 71, "magnetic_order": "none"}, "notes_on_the_results": {"notes": ["At Au2, a coarser mesh of k-points changes the gradient by 5%.", "By Löwdin's projections in the DFT code, Au1's d orbitals hold 9.81 electrons, and dxy + dx²−y² − (dxz + dyz)/2 − dz² is +0.01, with z along the axis of Vzz; Au2's d orbitals hold 9.78 electrons, and dxy + dx²−y² − (dxz + dyz)/2 − dz² is +0.02, with z along the axis of Vzz. These counts move charge from anions to cations, so they compare only between sites with like neighbours, and to about 0.03 electron. A positive imbalance makes Vzz more positive, but uneven p orbitals, which aren't counted, often outweigh it.", "The gradient at Au1 and Au2 is less sure than the known error says. Those of linear gold(I) were 11 to 38% too small, and those of square-planar gold(III) up to 1.9 mm/s off, most of all where the measured one is near zero.", "At Ca and Ag, a coarser mesh of k-points may change the gradient by up to a quarter, or by 0.04 × 10²¹ V/m² where it is small.", "Where the asymmetry is near 1, Vzz's sign and axis say little."]}, "run_times": {"this_property": ["r²SCAN single point with electric field gradients (13 atoms, 768 k-points): 1.8 min on 4 vCPUs (Intel Xeon).", "r²SCAN single point with electric field gradients on a coarser k-mesh as a check (13 atoms, 360 k-points): 39 s on 4 vCPUs (Intel Xeon).", "r²SCAN single point (13 atoms, 360 k-points): 72 s on 4 vCPUs (Intel Xeon).", "Together these used 15 vCPU-minutes."]}}